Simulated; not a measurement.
{"formula": "Al4Si2O8(OH)F3", "space_group": "Pc", "property": "effective masses", "method": {"name": "r²SCAN without spin–orbit coupling or phonons, as the bare bands' conductivity masses, averaged over each edge's carriers at 300 K", "program": "The DFT code and BoltzTraP2 26.3.1", "known_error": "We have no test on bands as narrow as its holes', whose masses depend strongly on the functional, and whose real carriers often hop as small polarons, while in our tests the electrons' masses of 12 semiconductors were 8% off HSE06's."}, "notes": ["A carrier's mass is the harmonic mean over directions.", "The distance to the next band is the least at one k-point, among the states within 0.1 eV of the edge.", "The remaining notes are on the crystal's structure and ground state.", "The gap in r²SCAN is typically 20 to 30% too narrow, by our tests."], "structure": {"cell": {"a": 4.663, "b": 8.843, "c": 9.594, "beta": 119.05}, "sites": [["Al", "2a", 0, 0.1193, 0], ["Al", "2a", 0.0221, 0.3809, 0.8355], ["Al", "2a", 0.3333, 0.1193, 0.3378], ["Al", "2a", 0.6874, 0.3814, 0.5002], ["H", "2a", 0.8356, -0.0029, 0.7564], ["Si", "2a", 0.3591, 0.1925, 0.6679], ["Si", "2a", 0.6587, 0.3111, 0.1676], ["O", "2a", 0.0405, 0.0033, 0.8542], ["O", "2a", 0.0514, 0.2811, 0.6673], ["O", "2a", 0.3174, 0.0063, 0.6686], ["O", "2a", 0.3129, 0.2631, 0.0108], ["O", "2a", 0.3929, 0.2417, 0.5114], ["O", "2a", 0.6278, 0.2612, 0.3253], ["O", "2a", 0.7019, 0.2421, 0.8264], ["O", "2a", 0.7193, 0.4941, 0.1682], ["O", "2a", 0.9635, 0.219, 0.1665], ["F", "2a", 0.3539, 0.498, 0.3605], ["F", "2a", 0.6683, 0.003, 0.4814], ["F", "2a", 0.9687, 0.4988, 0.9748]], "relaxed_in": "r²SCAN", "starting_structure": "a calculated one from the Materials Project"}, "values": {"electron_mass_mₑ": 0.46, "electron_masses_by_direction_mₑ": {"at 12° from the normal to the bc plane": 0.45, "across that direction": 0.46}, "electron_density_of_states_mass_mₑ": 0.45, "effective_density_of_conduction_states_at_300_K_per_cm3": 7.6e+18, "conduction_bottom_at": "Γ", "distance_to_the_next_conduction_band_eV": 1.91, "hole_mass_mₑ": 4.1, "hole_masses_by_direction_mₑ": {"at 11° from a": 1.9, "at 11° from the normal to the ab plane": 6.1, "along b": 20}, "hole_density_of_states_mass_mₑ": 4.5, "effective_density_of_valence_states_at_300_K_per_cm3": 2.4e+20, "valence_top_at": "Γ", "distance_to_the_next_valence_band_eV": 0.01}, "ground_state": {"method": "r²SCAN", "program": "dft", "energy_above_hull_meV_per_atom": 4, "magnetic_order": "none"}, "run_times": {"this_property": ["r²SCAN single point with band energies, 6 runs (38 atoms, 36 k-points): from 20 s (bands at 53 k-points) to 87 s (bands at 320 k-points) on 16 vCPUs (Intel Xeon), summing to 6.2 min.", "BoltzTraP2, band interpolation and Boltzmann transport (38 atoms, 5 bands, 383 irreducible k-points): 13 s on 4 vCPUs (AMD EPYC).", "Together these used 1.7 vCPU-hours."]}}